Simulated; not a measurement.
{"formula": "Ti", "space_group": "Fmmm", "property": "magnetic moments under pressure", "method": {"name": "r²SCAN, from cells of slightly less and more volume with the shape and atoms relaxed, at 0 K", "program": "dft", "known_error": "In our tests of r²SCAN on three strongly magnetic metals, the net moment's fall with pressure was within 12% of the measured one in two of them, but three times too small in YFe₂, and in 29 crystals whose d ln m/d ln V was 1 or more, another meta-GGA found no magnetic order in half, and typically differed by a factor of two in the rest."}, "notes": ["The remaining notes are on the crystal's structure and ground state.", "A non-collinear magnetic order, of which none was calculated, may be lower.", "r²SCAN can give a metal moments that are too large, or that the real one lacks, and can choose the wrong order."], "caution": "The crystal's structure or ground state is in some doubt; see the notes after the results.", "structure": {"cell": {"a": 3.406, "b": 4.308, "c": 4.805}, "sites": [["Ti", "4a", 0, 0, 0]], "relaxed_in": "r²SCAN", "starting_structure": "a calculated one from the Materials Project"}, "values": {"log_moment_slope_with_log_volume": 2.34, "hydrostatic_bulk_modulus_GPa": 91.1}, "measured": ["Measured on Ti (P63/mmc): bulk modulus 106.4 GPa (300 K, isothermal).", "Measured on Ti (hcp alpha phase, P63/mmc): bulk modulus 114 GPa (compression experiment).", "Measured on Ti (α (hcp), P63/mmc): bulk modulus 107.3 GPa (298 K, derived from measured elastic constants)."], "ground_state": {"method": "r²SCAN", "program": "dft", "energy_above_hull_meV_per_atom": 81, "magnetic_order": "antiferromagnetic"}, "notes_on_the_results": {"notes": ["With 2% less and more volume (steps of 0.02 in ln V), and the shape and atoms relaxed, in the same magnetic order, the pressure changes by +1.89 and −1.75 GPa, which is a bulk modulus of 91.1 GPa. Each 1% of volume changes a by −0.32%, b by 0.82% and c by 0.50%.", "The integral of the spin density's size, which is 0.99 μB per atom, changes by −4.60% when squeezed and by +4.75% when stretched, so d ln m/d ln V is 2.34.", "The remaining notes are on the crystal's structure and ground state.", "The crystal's relaxation began in space group Im-3m with 1 atom in the primitive cell, and didn't keep that symmetry.", "The crystal lies 81 meV per atom above another structure of this formula, one from the Materials Project in space group P6/mmm.", "Against the structure on which the magnetic orders were first compared, the lowest one's relaxation strains the crystal by up to 7.8%."]}, "run_times": {"this_property": ["r²SCAN relaxation in a fixed cell, 6 runs (2 atoms, 6,336 k-points, spin-polarised, 1 step): 11 to 13 s each on 16 vCPUs (AMD EPYC), summing to 73 s."]}}